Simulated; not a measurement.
{"property": "capture of carriers at a defect's level", "host": "3C-SiC", "formula": "SiC", "space_group": "F-43m", "defect": "Cu on a site of Si", "symbol": "Cu_Si", "level": "(+1/0)", "series": ["Capture at the levels of Cu_Si in 3C-SiC", "Capture at the (+1/0) level of Cu_Si in 3C-SiC, alone and with a neighbouring defect", "Capture at the (+1/0) level of defects on a site of Si in 3C-SiC", "Capture at the (+1/0) level of Cu on a group-IV site, in several hosts"], "method": "Every value is calculated by DFT, and not measured, in our plane-wave PAW DFT code. Each is under its method's name: the screened hybrid HSE06; DD-r²SCAN, which is r²SCAN with a share of 1/ε∞ = 0.153 of unscreened exact exchange; the middle-range hybrid HISS; or plain r²SCAN, whose gap is too narrow. The cell has 216 sites, on r²SCAN's lattice, with a shifted 2×2×2 k-mesh and smooth cutoffs centred on 390 eV (HSE06 and HISS) and 450 eV (DD-r²SCAN and r²SCAN). Each charge's start came from a search of many sites, shapes and spins in r²SCAN and HSE06. HSE06 relaxed those starts. To find two states that a downhill path joins, one charge's structure is then given the other charge and relaxed. Each method relaxed both states at those spins, and followed each along the line through the minima, with closed shells kept unpolarised. Lower electronic states were searched for at both minima's structures, and not at the other points. The points take a looser SCF tolerance than the default, which moved a test's energy by under 0.2 meV. Where the carrier leaves its orbital on the defect, the difference of the two curves is extended as a straight line. Levels have Kumagai and Oba's correction (Phys. Rev. B 89, 195205), and count from that method's own band edges. The ions beyond the cell are added, as a second vibration that a point charge displaces, to the relaxation energies, Huang–Rhys factors, light, barriers and cross-sections. Cross-sections follow Alkauskas, Yan and Van de Walle (Phys. Rev. B 90, 075202), on each method's anharmonic curves. All take HSE06's electron–phonon coupling with the bands within 26 meV of the edge, uncorrected for the cell's charge, and a point charge's Sommerfeld factor at HSE06's harmonic mean mass. That analysis is by our own code. There is no spin–orbit coupling, dispersion term, vibrational entropy or narrowing of the gap by vibrations.", "lab_check": {"result": "This kind missed most of the marks that were set before it was compared with measurements. Only its levels passed. The figures are HSE06's, mostly for Si, Ge and GaN, and no gate oxide or silicon nitride was checked.", "levels": "Passed in HSE06 and DD-r²SCAN, and missed in the other two. 55 of 57 were found, and missed by 0.13 eV on average (10% of the gap), and by up to 0.67. DD-r²SCAN's missed by 0.13, HISS's by 0.18 and r²SCAN's by 0.28. Differences within a host missed by 0.14 eV, which is 90% of their mean size, though those over 0.2 eV had the right sign in 93% of pairs. The only three in oxides (Ga₂O₃ and ZnO) were all about 0.4 eV too shallow (34 to 71% of their depth). HSE06's gaps of GaN and AlN are 8% too narrow, and the other hybrids' 5 to 16% too wide. Oxides' gaps may be further off.", "relaxation_energies": "Missed. 20 were too large by 0.17 eV on average (53% of the measured mean), as an offset and not a factor, and the other hybrids' were larger still. In GaN about 0.07 eV of that comes from how the measured ones are defined. Changes within a host were good to 28%, and those over 0.1 eV had the right sign in 96% of pairs. Ten phonon energies were 37% too low, largely as they leave out the ions beyond the cell.", "light": "Missed. All 16 energies were too low, by 0.45 eV on average (17%; DD-r²SCAN's missed by 12% and HISS's by 11%) and by up to 1.3 in ZnO, though changes over 0.2 eV within a host all had the right sign. Ten widths in GaN were within 11% on average, but their order was unreliable.", "cross_sections": "Missed badly. 30 of 44 got a value. The 16 that release under three times their relaxation energy were off by a median factor of 10, and by up to 10⁵. The other 14 were off by a median factor of about 6,000, and by up to 10¹⁰ or more, nearly all too low, as were all 7 at attractive centres.", "barriers": "Missed. The cross-sections' own had a value for only 11, which missed by 0.02 eV on average, or as much as their size. Of the 16 classical barriers on the curves, 8 were under 0.1 eV, and the rest were 0.12 to 2.3 eV. So a high barrier or a small cross-section here doesn't show that the real capture is slow."}, "known_error": "A random sample, of 69 levels of 25 defects, was repeated in HSE06 in a cell about twice as large, at one k-point. In gaps over 2 eV the levels moved by 0.3% of the gap on average, the relaxation energies by 1.5% of their mean and the barriers by 5% of theirs. In narrower gaps those were 1.3%, 7% and 27%, the last mostly in a few cases. Cross-sections typically moved under twofold, but at worst by over 10⁵ (in Ge). By the later, fuller set of those repeats, about one in nine distances between the minima, and one in seven Huang–Rhys factors, moved by 10% or more. Searching 26 crossings in all coordinates changed their barriers by about 20% of their mean, and lowered 5 by over 0.1 eV. In a small cell, VASP's HSE06 repeated 172 sums of the two relaxation energies to 0.3% of their mean in the wider gaps, and to 0.5% in the narrower. In one more it ended in another electronic state, and was 55% higher. A barrier that rests on an extended curve is rough. Searching 47 defects again, with three times the random moves, found a state that was over 0.1 eV lower at 5 of their 154 stable charges (3%), all in oxides.", "definitions": "Q is the mass-weighted distance along the straight line from the higher charge's minimum (x = 0) to the lower's (x = 1). A charge's relaxation energy is its energy at the other's structure above its own minimum. Its phonon energy is from the cell's curvature along Q about that minimum, and its Huang–Rhys factor counts the phonons in its relaxation. A barrier on the curves is the least classical energy at which the two states meet, with the carrier at its band's edge. Tunnelling or a crossing off the line can make a real activation energy far lower, and a repulsive centre's field adds to it. Marcus's is (released − λ)²/4λ, for the mean relaxation energy λ, where the two are within twofold. A capture is inverted if it releases more than the final charge's relaxation energy. Light's energies are vertical ones, between the level and that band's edge. They're given where they lie in the gap and both charges keep the carrier on the defect, and don't show that it glows. A width is at half height, for a Gaussian. It takes one vibration along the line for all those in the cell, and so is narrower than they would give wherever soft and stiff ones both take part. A cross-section is for direct capture by many phonons alone, into one final structure, and is the coefficient over √(3kT/m), with the density-of-states mass. It leaves out capture through excited or hydrogen-like states, other vibrations, Auger capture and light, so a real one can be far larger. The carrier is taken to be in its band, though many oxides trap holes by themselves. A host's atom between the sites, with an empty site beside it, has sometimes just swung aside by about 1 Å, with its bonds whole. A small v is a vacancy.", "notes_with_values_in_HSE06_unless_they_name_another_method": ["Some of these results are doubtful; see the notes after them."], "band_gap_eV": {"HSE06": 2.23, "DD-r²SCAN": 2.6, "HISS": 2.75, "r²SCAN": 1.72}, "level_above_valence_band_eV": {"HSE06": 0.17, "DD-r²SCAN": 0.28, "HISS": 0.26, "r²SCAN": 0.06}, "distance_between_the_minima_u½Å": {"HSE06": 0.6, "DD-r²SCAN": 0.57, "HISS": 0.68, "r²SCAN": 0.43}, "longest_move_of_an_atom_Å": {"HSE06": 0.04, "DD-r²SCAN": 0.03, "HISS": 0.05, "r²SCAN": 0.03}, "part_of_each_relaxation_energy_from_ions_beyond_the_cell_eV": 0.08, "states": [{"charge": 1, "net_spin_μB": 2, "structure_in_HSE06": "One Cu lies on a 4-fold site of Si, with 4 C at 2.00 to 2.03 Å.", "relaxation_energy_eV": {"HSE06": 0.19, "DD-r²SCAN": 0.19, "HISS": 0.22, "r²SCAN": 0.13}, "phonon_energy_meV": {"HSE06": 51, "DD-r²SCAN": 53, "HISS": 51, "r²SCAN": 47}, "Huang_Rhys_factor": {"HSE06": 2.8, "DD-r²SCAN": 2.7, "HISS": 3.5, "r²SCAN": 1.7}}, {"charge": 0, "net_spin_μB": 3, "structure_in_HSE06": "One Cu lies on a 4-fold site of Si, with 4 C at 2.01 Å.", "relaxation_energy_eV": {"HSE06": 0.2, "DD-r²SCAN": 0.2, "HISS": 0.24, "r²SCAN": 0.14}, "phonon_energy_meV": {"HSE06": 54, "DD-r²SCAN": 56, "HISS": 54, "r²SCAN": 54}, "Huang_Rhys_factor": {"HSE06": 2.9, "DD-r²SCAN": 2.8, "HISS": 3.6, "r²SCAN": 1.8}}], "electron_capture": {"reaction": "Cu_Si(+1) + e⁻ → Cu_Si(0)", "centre": "attractive", "energy_released_eV": {"HSE06": 2.06, "DD-r²SCAN": 2.33, "HISS": 2.49, "r²SCAN": 1.66}, "barrier_on_the_curves_eV": {"HSE06": "over 2.5", "DD-r²SCAN": "over 2.5", "HISS": "over 2.5", "r²SCAN": "over 2.5"}, "Marcus's_barrier_eV": {"HSE06": "over 2.5", "DD-r²SCAN": "over 2.5", "HISS": "over 2.5", "r²SCAN": "over 2.5"}, "emitted_light_eV": {"HSE06": 1.86, "DD-r²SCAN": 2.12, "HISS": 2.26, "r²SCAN": 1.52}, "its_width_at_0_K_eV": {"HSE06": 0.3, "DD-r²SCAN": 0.31, "HISS": 0.32, "r²SCAN": 0.27}, "absorbed_light_that_frees_the_carrier_eV": {"DD-r²SCAN": 2.52, "HISS": 2.72}, "doubts_on_the_cross_section": "In HSE06 the capture releases over three times its relaxation energy, where one vibration gives far too little, and other routes usually take over. The coupling is that of one of several orbitals of nearly the same energy, so the carrier's own may differ. An attractive centre often captures much faster through its hydrogen-like states.", "direct_multiphonon_cross_section_at_300_K_cm²": {"HSE06": "under 1e-24", "DD-r²SCAN": "under 1e-24", "HISS": "under 1e-24", "r²SCAN": "under 1e-24"}, "in_HSE06": {"coupling_eV_per_u½Å": 0.011, "coupling_taken_at": "Cu_Si(0)", "Sommerfeld_factor_at_300_K": 8.8}}, "hole_capture": {"reaction": "Cu_Si(0) + h⁺ → Cu_Si(+1)", "centre": "neutral", "energy_released_eV": {"HSE06": 0.17, "DD-r²SCAN": 0.28, "HISS": 0.26, "r²SCAN": 0.06}, "barrier_rests_on_an_extended_curve_in": "DD-r²SCAN", "barrier_on_the_curves_eV": {"HSE06": 0.0, "DD-r²SCAN": 0.01, "HISS": 0.0, "r²SCAN": 0.01}, "Marcus's_barrier_eV": {"HSE06": 0.0, "DD-r²SCAN": 0.01, "HISS": 0.0, "r²SCAN": 0.01}, "emitted_light_eV": {"DD-r²SCAN": 0.09}, "absorbed_light_that_frees_the_carrier_eV": {"HSE06": 0.37, "DD-r²SCAN": 0.48, "HISS": 0.5, "r²SCAN": 0.2}, "direct_multiphonon_cross_section_at_300_K_cm²": {"HSE06": 5.6e-15, "DD-r²SCAN": 4.9e-15, "HISS": 7.1e-15, "r²SCAN": 3.5e-15}, "its_range_among_the_hybrids_in_decades": 0.2, "in_HSE06": {"coupling_eV_per_u½Å": 0.045, "coupling_taken_at": "Cu_Si(+1)", "Sommerfeld_factor_at_300_K": 1.0, "coefficient_at_300_K_cm³_per_s": 5e-08, "cross_section_cm²": {"150 K": 8.2e-15, "450 K": 4.3e-15}, "its_activation_energy_near_300_K_eV": -0.02}}, "agreement_between_methods": {"the_level_lies": {"in the gap's lower half": "HSE06, DD-r²SCAN, HISS and r²SCAN"}, "the_lower_barrier_on_the_curves_is": {"the hole's": "HSE06, DD-r²SCAN, HISS and r²SCAN"}, "the_electron's_capture_is": {"inverted": "HSE06, DD-r²SCAN, HISS and r²SCAN"}, "the_hole's_capture_is": {"not inverted": "HSE06 and r²SCAN", "inverted": "DD-r²SCAN and HISS"}, "range_of_λ_among_the_hybrids_as_percent_of_its_mean": 16}, "atoms_in_HSE06": {"orbital_that_takes_the_carrier": "By Löwdin's projections at x = 0.5 and one k-point, which can make like atoms differ, it has 38% on C4 (mostly p) and 13% on Cu1 (mostly d), and 9% on the half of the atoms that is furthest from the defect.", "bonds_and_near_distances_that_change_most_Å_from_+1_to_0": ["Si1–C1 1.893 → 1.863", "Si2–C2 1.892 → 1.863", "Si4–C4 1.892 → 1.863", "Si3–C3 1.892 → 1.863", "C4–Si5 1.892 → 1.863", "C4–Si6 1.892 → 1.863"], "columns": "atom | place at x = 0, in Å from the defect's middle | move to x = 1, in Å | moments at x = 0 and 1, in μB | Bader charges likewise", "nearest_atoms": ["Cu1 | 0.00 0.00 0.00 | 0.02 0.02 0.02 | 0.43 0.72 | 0.61 0.63", "C1 | 1.21 -1.13 -1.13 | -0.02 -0.01 -0.01 | 0.31 0.32 | -2.29 -2.36", "C2 | -1.13 -1.13 1.21 | -0.01 -0.01 -0.02 | 0.31 0.32 | -2.29 -2.36", "C3 | -1.13 1.21 -1.13 | -0.01 -0.02 -0.01 | 0.31 0.32 | -2.29 -2.36", "C4 | 1.17 1.17 1.17 | 0.01 0.01 0.01 | -0.02 0.32 | -2.13 -2.36", "Si1 | 0.01 -2.17 -2.17 | 0.01 0.00 0.00 | 0.02 0.04 | 2.84 2.86", "Si2 | -2.17 -2.17 0.01 | 0.00 0.00 0.01 | 0.02 0.04 | 2.84 2.86", "Si3 | -2.17 0.01 -2.17 | 0.00 0.01 0.00 | 0.02 0.04 | 2.84 2.86", "Si4 | -0.02 2.21 2.21 | 0.03 0.00 0.00 | 0.00 0.04 | 2.85 2.86", "Si5 | 2.21 2.21 -0.02 | 0.00 0.00 0.03 | 0.00 0.04 | 2.85 2.86", "Si6 | 2.21 -0.02 2.21 | 0.00 0.03 0.00 | 0.00 0.04 | 2.85 2.86"]}, "curves_in_HSE06": {"columns": "x | Q in u½Å | the cell's energy in eV above its own minimum, of Cu_Si(+1) | of Cu_Si(0). Brackets mark a point that the curve leaves out, as one charge's electrons are changing their state there or before it, and a dash one that wasn't obtained.", "points": ["-4.95 | -2.95 | 2.591 | 3.983", "-3.60 | -2.14 | 1.394 | 2.442", "-2.34 | -1.39 | 0.596 | 1.315", "-1.12 | -0.67 | 0.139 | 0.543", "0.00 | 0.00 | 0.000 | 0.123", "0.25 | 0.15 | 0.007 | 0.069", "0.50 | 0.30 | 0.028 | 0.031", "0.75 | 0.45 | 0.062 | 0.008", "1.00 | 0.60 | 0.111 | 0.000", "2.06 | 1.23 | (0.345) | 0.143", "3.17 | 1.89 | – | 0.607", "4.27 | 2.54 | – | 1.406", "5.42 | 3.22 | – | 2.606"]}, "host_crystal": {"primitive_cell_Å": ["2.1783 -2.1783 0.0000", "-2.1783 0.0000 -2.1783", "2.1783 2.1783 0.0000"], "supercell_matrix": [[-3, 0, 3], [-3, 0, -3], [-3, -6, -3]], "nearest_image_Å": 13.1, "means_over_directions_in_r²SCAN": {"optical_permittivity": 6.55, "static_permittivity": 9.86, "mean_longitudinal_optical_phonon_meV": 121}, "masses_of_one_band_and_valley_in_HSE06": {"electron": {"density_of_states": 0.32, "harmonic_mean": 0.28}, "hole": {"density_of_states": 1.7, "harmonic_mean": 0.46}}}, "notes_on_the_results": {"notes_with_values_in_HSE06_unless_they_name_another_method": ["In the search for starts Cu_Si(+1) had another spin within 0.1 eV, so its spin is undecided."]}, "run_times": ["HSE06 relaxation and search for lower electronic states in our DFT code, 3 runs (216 atoms): 41 to 63 s each on one H100.", "HSE06 in our DFT code: both charges' relaxations, the points of both curves, and the searches for lower electronic states (216 atoms): 378 s on one H100.", "HSE06 relaxation of the perfect supercell, and band edges in the primitive cell, in our DFT code (216 atoms): 14 s on one H200.", "HSE06 electron–phonon couplings with the band edges in our DFT code (216 atoms): 211 s on one H100.", "DD-r²SCAN in our DFT code: both charges' relaxations, the points of both curves, and the searches for lower electronic states (216 atoms): 472 s on one H100.", "DD-r²SCAN relaxation of the perfect supercell, and band edges in the primitive cell, in our DFT code (216 atoms): 15 s on one H100.", "HISS in our DFT code: both charges' relaxations, the points of both curves, and the searches for lower electronic states (216 atoms): 350 s on one H100.", "HISS relaxation of the perfect supercell, and band edges in the primitive cell, in our DFT code (216 atoms): 27 s on one H200.", "r²SCAN in our DFT code: both charges' relaxations, the points of both curves, and the searches for lower electronic states (216 atoms): 2,543 s on 32 vCPUs (Intel Xeon 6975P-C).", "r²SCAN relaxation of the perfect supercell, and band edges in the primitive cell, in our DFT code (216 atoms): 50 s on 32 vCPUs (AMD EPYC 9755)."]}